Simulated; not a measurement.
{"property": "capture of carriers at a defect's level", "host": "4H-SiC", "formula": "SiC", "space_group": "P6_3mc", "defect": "Be on a site of Si next to Ga on a site of Si", "symbol": "Be_Si–Ga_Si", "level": "(-2/-3)", "lies_on": "the hexagonal site of Si and the hexagonal site of Si", "series": ["Capture at the levels of Be_Si–Ga_Si in 4H-SiC", "Capture at the (-2/-3) level of Be_Si in 4H-SiC, alone and with a neighbouring defect", "Capture at the (-2/-3) level of Ga_Si in 4H-SiC, alone and with a neighbouring defect"], "method": "Every value is calculated by DFT, and not measured, in our plane-wave PAW DFT code. Each is under its method's name: the screened hybrid HSE06; DD-r²SCAN, which is r²SCAN with a share of 1/ε∞ = 0.151 of unscreened exact exchange; the middle-range hybrid HISS; or plain r²SCAN, whose gap is too narrow. The cell has 160 sites, on r²SCAN's lattice, with a shifted 2×2×2 k-mesh and smooth cutoffs centred on 390 eV (HSE06, DD-r²SCAN, HISS and r²SCAN). Each charge's start came from a search of many sites, shapes and spins in r²SCAN and HSE06, on an earlier build. HSE06 relaxed those starts. To find two states that a downhill path joins, one charge's structure is then given the other charge and relaxed. Each method relaxed both states at those spins, and followed each along the line through the minima, with closed shells kept unpolarised. Lower electronic states were searched for at both minima's structures, and not at the other points. The points take a looser SCF tolerance than the default, which moved a test's energy by under 0.2 meV. Where the carrier leaves its orbital on the defect, the difference of the two curves is extended as a straight line. Levels have Kumagai and Oba's correction (Phys. Rev. B 89, 195205), and count from that method's own band edges. The ions beyond the cell are added, as a second vibration that a point charge displaces, to the relaxation energies, Huang–Rhys factors, light, barriers and cross-sections. Cross-sections follow Alkauskas, Yan and Van de Walle (Phys. Rev. B 90, 075202), on each method's anharmonic curves. All take HSE06's electron–phonon coupling with the bands within 26 meV of the edge, uncorrected for the cell's charge, and a point charge's Sommerfeld factor at HSE06's harmonic mean mass. That analysis is by our own code. There is no spin–orbit coupling, dispersion term, vibrational entropy or narrowing of the gap by vibrations.", "lab_check": {"result": "This kind missed most of the marks that were set before it was compared with measurements. Only its levels passed. The figures are HSE06's, mostly for Si, Ge and GaN, and no gate oxide or silicon nitride was checked.", "levels": "Passed in HSE06 and DD-r²SCAN, and missed in the other two. 55 of 57 were found, and missed by 0.13 eV on average (10% of the gap), and by up to 0.67. DD-r²SCAN's missed by 0.13, HISS's by 0.18 and r²SCAN's by 0.28. Differences within a host missed by 0.14 eV, which is 90% of their mean size, though those over 0.2 eV had the right sign in 93% of pairs. The only three in oxides (Ga₂O₃ and ZnO) were all about 0.4 eV too shallow (34 to 71% of their depth). HSE06's gaps of GaN and AlN are 8% too narrow, and the other hybrids' 5 to 16% too wide. Oxides' gaps may be further off.", "relaxation_energies": "Missed. 20 were too large by 0.17 eV on average (53% of the measured mean), as an offset and not a factor, and the other hybrids' were larger still. In GaN about 0.07 eV of that comes from how the measured ones are defined. Changes within a host were good to 28%, and those over 0.1 eV had the right sign in 96% of pairs. Ten phonon energies were 37% too low, largely as they leave out the ions beyond the cell.", "light": "Missed. All 16 energies were too low, by 0.45 eV on average (17%; DD-r²SCAN's missed by 12% and HISS's by 11%) and by up to 1.3 in ZnO, though changes over 0.2 eV within a host all had the right sign. Ten widths in GaN were within 11% on average, but their order was unreliable.", "cross_sections": "Missed badly. 30 of 44 got a value. The 16 that release under three times their relaxation energy were off by a median factor of 10, and by up to 10⁵. The other 14 were off by a median factor of about 6,000, and by up to 10¹⁰ or more, nearly all too low, as were all 7 at attractive centres.", "barriers": "Missed. The cross-sections' own had a value for only 11, which missed by 0.02 eV on average, or as much as their size. Of the 16 classical barriers on the curves, 8 were under 0.1 eV, and the rest were 0.12 to 2.3 eV. So a high barrier or a small cross-section here doesn't show that the real capture is slow."}, "known_error": "A random sample, of 69 levels of 25 defects, was repeated in HSE06 in a cell about twice as large, at one k-point. In gaps over 2 eV the levels moved by 0.3% of the gap on average, the relaxation energies by 1.5% of their mean and the barriers by 5% of theirs. In narrower gaps those were 1.3%, 7% and 27%, the last mostly in a few cases. Cross-sections typically moved under twofold, but at worst by over 10⁵ (in Ge). By the later, fuller set of those repeats, about one in nine distances between the minima, and one in seven Huang–Rhys factors, moved by 10% or more. Searching 26 crossings in all coordinates changed their barriers by about 20% of their mean, and lowered 5 by over 0.1 eV. In a small cell, VASP's HSE06 repeated 172 sums of the two relaxation energies to 0.3% of their mean in the wider gaps, and to 0.5% in the narrower. In one more it ended in another electronic state, and was 55% higher. A barrier that rests on an extended curve is rough. Searching 61 defects again, with three times the random moves, found a lower state at 7 of their 183 stable charges (4%).", "definitions": "Q is the mass-weighted distance along the straight line from the higher charge's minimum (x = 0) to the lower's (x = 1). A charge's relaxation energy is its energy at the other's structure above its own minimum. Its phonon energy is from the cell's curvature along Q about that minimum, and its Huang–Rhys factor counts the phonons in its relaxation. A barrier on the curves is the least classical energy at which the two states meet, with the carrier at its band's edge. Tunnelling or a crossing off the line can make a real activation energy far lower, and a repulsive centre's field adds to it. Marcus's is (released − λ)²/4λ, for the mean relaxation energy λ, where the two are within twofold. A capture is inverted if it releases more than the final charge's relaxation energy. Light's energies are vertical ones, between the level and that band's edge. They're given where they lie in the gap and both charges keep the carrier on the defect, and don't show that it glows. A width is at half height, for a Gaussian. It takes one vibration along the line for all those in the cell, and so is narrower than they would give wherever soft and stiff ones both take part. A cross-section is for direct capture by many phonons alone, into one final structure, and is the coefficient over √(3kT/m), with the density-of-states mass. It leaves out capture through excited or hydrogen-like states, other vibrations, Auger capture and light, so a real one can be far larger. The carrier is taken to be in its band, though many oxides trap holes by themselves. A host's atom between the sites, with an empty site beside it, has sometimes just swung aside by about 1 Å, with its bonds whole. A small v is a vacancy.", "notes_with_values_in_HSE06_unless_they_name_another_method": ["Some of these results are doubtful; see the notes after them."], "band_gap_eV": {"HSE06": 3.14, "DD-r²SCAN": 3.5, "HISS": 3.68, "r²SCAN": 2.61}, "level_above_valence_band_eV": {"HSE06": 1.77, "DD-r²SCAN": 1.95, "HISS": 2.13, "r²SCAN": 1.46}, "distance_between_the_minima_u½Å": {"HSE06": 1.06, "DD-r²SCAN": 1.13, "HISS": 1.26, "r²SCAN": 0.93}, "longest_move_of_an_atom_Å": {"HSE06": 0.18, "DD-r²SCAN": 0.2, "HISS": 0.24, "r²SCAN": 0.15}, "part_of_each_relaxation_energy_from_ions_beyond_the_cell_eV": 0.09, "states": [{"charge": -2, "net_spin_μB": 1, "structure_in_HSE06": "One Be lies on a 4-fold site of Si, with 4 C at 1.83 to 2.14 Å. One Ga lies on a 4-fold site of Si, with 4 C at 1.98 to 2.03 Å. Those two atoms are 3.16 Å apart.", "relaxation_energy_eV": {"HSE06": 0.43, "DD-r²SCAN": 0.47, "HISS": 0.61, "r²SCAN": 0.33}, "phonon_energy_meV": {"HSE06": 52, "DD-r²SCAN": 52, "HISS": 53, "r²SCAN": 51}, "Huang_Rhys_factor": {"HSE06": 7.3, "DD-r²SCAN": 8.1, "HISS": 11.0, "r²SCAN": 5.5}}, {"charge": -3, "net_spin_μB": 0, "structure_in_HSE06": "One Be lies on a 4-fold site of Si, with 4 C at 1.84 to 1.93 Å. One Ga lies on a 4-fold site of Si, with 4 C at 1.95 to 2.03 Å. Those two atoms are 3.03 Å apart.", "relaxation_energy_eV": {"HSE06": 0.63, "DD-r²SCAN": 0.71, "HISS": 0.84, "r²SCAN": 0.51}, "phonon_energy_meV": {"HSE06": 71, "DD-r²SCAN": 72, "HISS": 74, "r²SCAN": 68}, "Huang_Rhys_factor": {"HSE06": 8.4, "DD-r²SCAN": 9.3, "HISS": 11.0, "r²SCAN": 6.9}}], "electron_capture": {"reaction": "Be_Si–Ga_Si(-2) + e⁻ → Be_Si–Ga_Si(-3)", "centre": "repulsive", "energy_released_eV": {"HSE06": 1.37, "DD-r²SCAN": 1.55, "HISS": 1.55, "r²SCAN": 1.15}, "Marcus's_barrier_eV": {"HSE06": 0.33, "DD-r²SCAN": 0.39, "HISS": 0.23, "r²SCAN": 0.32}, "emitted_light_eV": {"HSE06": 0.74, "DD-r²SCAN": 0.84, "HISS": 0.71, "r²SCAN": 0.64}, "its_width_at_0_K_eV": {"HSE06": 0.5, "DD-r²SCAN": 0.52, "HISS": 0.55, "r²SCAN": 0.47}, "absorbed_light_that_frees_the_carrier_eV": {"HSE06": 1.8, "DD-r²SCAN": 2.02, "HISS": 2.17, "r²SCAN": 1.48}, "direct_multiphonon_cross_section_at_300_K_cm²": {"HSE06": 1.4e-21, "DD-r²SCAN": 6.6e-22, "HISS": 3.1e-21, "r²SCAN": 1.9e-21}, "its_range_among_the_hybrids_in_decades": 0.7, "in_HSE06": {"coupling_eV_per_u½Å": 0.0087, "coupling_taken_at": "Be_Si–Ga_Si(-3)", "Sommerfeld_factor_at_300_K": 0.00034, "coefficient_at_300_K_cm³_per_s": 2.7e-14, "cross_section_cm²": {"150 K": 7.2e-23, "450 K": 7.5e-21}, "its_activation_energy_near_300_K_eV": 0.11}}, "hole_capture": {"reaction": "Be_Si–Ga_Si(-3) + h⁺ → Be_Si–Ga_Si(-2)", "centre": "attractive", "energy_released_eV": {"HSE06": 1.77, "DD-r²SCAN": 1.95, "HISS": 2.13, "r²SCAN": 1.46}, "barrier_on_the_curves_eV": {"HSE06": "not found, as the level stops moving", "DD-r²SCAN": "not found, as too few points count", "HISS": "not found, as too few points count", "r²SCAN": "not found, as the level stops moving"}, "Marcus's_barrier_eV": {"HSE06": 0.73, "DD-r²SCAN": 0.79, "HISS": 0.67, "r²SCAN": 0.64}, "emitted_light_eV": {"HSE06": 1.34, "DD-r²SCAN": 1.48, "HISS": 1.51, "r²SCAN": 1.12}, "its_width_at_0_K_eV": {"HSE06": 0.34, "DD-r²SCAN": 0.34, "HISS": 0.38, "r²SCAN": 0.31}, "absorbed_light_that_frees_the_carrier_eV": {"HSE06": 2.4, "DD-r²SCAN": 2.66, "HISS": 2.97, "r²SCAN": 1.96}, "no_cross_section": "The curves give none."}, "agreement_between_methods": {"the_level_lies": {"in the gap's upper half": "HSE06, DD-r²SCAN, HISS and r²SCAN"}, "the_electron's_capture_is": {"inverted": "HSE06, DD-r²SCAN, HISS and r²SCAN"}, "the_hole's_capture_is": {"inverted": "HSE06, DD-r²SCAN, HISS and r²SCAN"}, "range_of_λ_among_the_hybrids_as_percent_of_its_mean": 32}, "atoms_in_HSE06": {"orbital_that_takes_the_carrier": "By Löwdin's projections at x = 0.5 and one k-point, which can make like atoms differ, it has 47% on C4 (mostly p), 10% on C3 (mostly p) and 9% on C7 (mostly p), and 4% on the half of the atoms that is furthest from the defect.", "bonds_and_near_distances_that_change_most_Å_from_-2_to_-3": ["C4–Be1 2.140 → 1.837", "C2–Be1 1.840 → 1.927", "C1–Be1 1.835 → 1.919", "Si1–C3 1.861 → 1.825", "C3–Be1 1.862 → 1.893", "Si2–C4 1.826 → 1.801"], "columns": "atom | place at x = 0, in Å from the defect's middle | move to x = 1, in Å | moments at x = 0 and 1, in μB | Bader charges likewise", "nearest_atoms": ["Be1 | 0.82 -1.35 0.03 | -0.16 0.04 -0.09 | 0.06 0.00 | 1.65 1.65", "Ga1 | -0.82 1.35 -0.03 | -0.03 -0.03 -0.03 | 0.04 0.00 | 1.33 1.32", "C1 | 2.22 -0.39 -0.67 | 0.01 0.00 0.00 | 0.02 0.00 | -2.88 -2.87", "C2 | 0.68 -1.29 1.86 | -0.01 0.00 0.01 | 0.02 0.00 | -2.88 -2.87", "C3 | 0.66 -3.06 -0.69 | 0.02 -0.04 0.00 | 0.07 0.00 | -2.84 -2.88", "C4 | -0.97 -0.47 -0.77 | 0.10 -0.04 0.05 | 0.45 0.00 | -2.16 -2.62", "C5 | 0.78 2.31 -0.71 | -0.01 0.00 0.00 | 0.00 0.00 | -2.65 -2.67", "C6 | -0.86 1.37 1.97 | 0.00 0.00 -0.01 | 0.00 0.00 | -2.65 -2.67", "C7 | -2.48 2.30 -0.71 | -0.01 0.01 0.00 | 0.06 0.00 | -2.63 -2.69", "Si1 | 2.18 -3.93 -0.06 | 0.00 -0.01 -0.01 | 0.02 0.00 | 2.84 2.86", "Si2 | -0.86 -0.43 -2.59 | 0.00 0.00 0.07 | 0.04 0.00 | 2.88 2.86"]}, "curves_in_HSE06": {"columns": "x | Q in u½Å | the cell's energy in eV above its own minimum, of Be_Si–Ga_Si(-2) | of Be_Si–Ga_Si(-3). Brackets mark a point that the curve leaves out, as one charge's electrons are changing their state there or before it, and a dash one that wasn't obtained.", "points": ["-2.65 | -2.81 | 2.595 | 5.272", "-1.95 | -2.07 | 1.400 | 3.680", "-1.28 | -1.35 | 0.601 | 2.358", "-0.62 | -0.66 | 0.141 | 1.295", "0.00 | 0.00 | 0.000 | 0.543", "0.25 | 0.26 | 0.023 | 0.319", "0.50 | 0.53 | 0.090 | 0.149", "0.75 | 0.79 | 0.200 | 0.039", "1.00 | 1.06 | 0.342 | 0.000", "1.48 | 1.57 | (0.666) | 0.173", "1.87 | 1.98 | – | 0.646", "2.22 | 2.36 | – | 1.452", "2.56 | 2.71 | – | 2.663"]}, "host_crystal": {"primitive_cell_Å": ["3.0779 0.0000 0.0000", "-1.5390 2.6655 0.0000", "0.0000 0.0000 10.0772"], "supercell_matrix": [[0, 4, 0], [2, -1, -1], [-5, -2, 0]], "nearest_image_Å": 12.3, "means_over_directions_in_r²SCAN": {"optical_permittivity": 6.64, "static_permittivity": 10.0, "mean_longitudinal_optical_phonon_meV": 121}, "masses_of_one_band_and_valley_in_HSE06": {"electron": {"density_of_states": 0.35, "harmonic_mean": 0.34}, "hole": {"density_of_states": 1.6, "harmonic_mean": 0.68}}}, "notes_on_the_results": {"notes_with_values_in_HSE06_unless_they_name_another_method": ["This Be_Si–Ga_Si(-3) lies 0.02 eV above the lowest that was found at that charge. The level between the two charges' lowest states is at 1.75 eV from the valence band's edge.", "In the search for starts this pair at -2 and -3 lay above its separated parts at every Fermi level, so there it isn't bound, and would last only while they can't move.", "In HSE06 and r²SCAN the level stops moving along the line before it reaches the valence band. An excited state, which an extended curve may follow, or other motions could still take it there, so this doesn't show that holes are captured slowly."]}, "run_times": ["HSE06 relaxation and search for lower electronic states in our DFT code, 3 runs (160 atoms): 23 to 26 s each on one H100.", "HSE06 in our DFT code: both charges' relaxations, the points of both curves, and the searches for lower electronic states (160 atoms): 154 s on one H100.", "HSE06 relaxation of the perfect supercell, and band edges in the primitive cell, in our DFT code (160 atoms): 12 s on one H200.", "HSE06 electron–phonon couplings with the band edges in our DFT code (160 atoms): 109 s on one H100.", "DD-r²SCAN in our DFT code: both charges' relaxations, the points of both curves, and the searches for lower electronic states (160 atoms): 182 s on one H100.", "DD-r²SCAN relaxation of the perfect supercell, and band edges in the primitive cell, in our DFT code (160 atoms): 15 s on one H100.", "HISS in our DFT code: both charges' relaxations, the points of both curves, and the searches for lower electronic states (160 atoms): 195 s on one H100.", "HISS relaxation of the perfect supercell, and band edges in the primitive cell, in our DFT code (160 atoms): 33 s on one H200.", "r²SCAN in our DFT code: both charges' relaxations, the points of both curves, and the searches for lower electronic states (160 atoms): 794 s on 32 vCPUs (AMD EPYC 9755).", "r²SCAN relaxation of the perfect supercell, and band edges in the primitive cell, in our DFT code (160 atoms): 17 s on 32 vCPUs (AMD EPYC)."]}